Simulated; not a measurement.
{"formula": "Ag3BiSb2S6", "space_group": "P-1", "property": "refractive index and optical absorption", "method": {"name": "r²SCAN by independent particles, moved to HSE06's gap, without excitons, local fields, phonons or spin–orbit coupling", "program": "dft", "known_error": "In our tests on 54 crystals with direct gaps over 1.2 eV, it missed the refractive index measured below the gap by 3% on average, while Abbe numbers were about a quarter too high, and absorption near the edge was often only half the measured."}, "notes": ["Local fields, which are strong in a molecule or a molecular ion, would lower the index most along its bonds, and can halve the birefringence. If p, d or f levels of Bi and Sb form a band edge, spin–orbit coupling mixes them, which can brighten a weak or forbidden transition, though not one that parity forbids, and can shrink the spread between polarisations.", "The onsets share the error of HSE06's gap. In our tests on 56 compounds of Tl, Pb or Bi, HSE06 without spin–orbit coupling missed the measured gap by 0.5 eV on average, and was usually too wide.", "Coordinates of k are in the reciprocal axes of the conventional cell.", "The remaining notes are on the crystal's structure and ground state.", "r²SCAN puts Cu's and Ag's filled d levels too high, so such a compound's gap is typically 0.6 to 1.1 eV too narrow, and can close.", "With spin–orbit coupling a gap in r²SCAN is usually too narrow, so it needn't be nearer the real one than the gap without."], "caution": "Some of these results are doubtful; see the notes after them.", "values": {"refractive_index_at_long_wavelengths": 3.1, "electronic_permittivity": 9.59, "refractive_index_at_589_nm": 3.66, "refractive_index_at_589_nm_by_polarisation": {"at 51° from b": 3.58, "at 31° from a": 3.63, "at 48° from b": 3.76}, "birefringence_at_long_wavelengths": 0.122, "birefringence_at_589_nm": 0.185, "abbe_number": null, "onset_of_direct_absorption_at_1_per_μm_eV": 2.11, "onset_above_band_gap_eV": 0.18, "onset_of_direct_absorption_at_10_per_μm_eV": 2.57, "direct_absorption_at_589_nm_per_μm": 0.98, "efficiency_of_an_ideal_solar_cell_0.5_μm_thick_by_direct_absorption_percent": 19.1}, "structure": {"cell": {"a": 7.84, "b": 8.352, "c": 8.956, "alpha": 100.04, "beta": 104.15, "gamma": 90.11}, "sites": [["Ag", "2i", 0.0068, 0.243, 0.4992], ["Ag", "2i", 0.0989, 0.9199, 0.1414], ["Ag", "2i", 0.2901, 0.582, 0.8476], ["Bi", "2i", 0.4953, 0.7475, 0.4949], ["Sb", "2i", 0.172, 0.4187, 0.1722], ["Sb", "2i", 0.3615, 0.0849, 0.8332], ["S", "2i", 0.0229, 0.8008, 0.7991], ["S", "2i", 0.1446, 0.2966, 0.7965], ["S", "2i", 0.2401, 0.5213, 0.462], ["S", "2i", 0.2703, 0.9798, 0.5409], ["S", "2i", 0.3727, 0.7548, 0.1693], ["S", "2i", 0.4434, 0.2666, 0.1851]], "relaxed_in": "r²SCAN", "starting_structure": "a calculated one from the Open Quantum Materials Database"}, "ground_state": {"method": "r²SCAN", "program": "dft", "energy_above_hull_meV_per_atom": 7, "magnetic_order": "none"}, "notes_on_the_results": {"notes": ["Every transition is moved up by 0.51 eV, which makes the least direct gap 1.97 eV, as in HSE06. The band gap in HSE06 is 1.92 eV, and without phonons nothing is absorbed between the two.", "The transition across r²SCAN's least direct gap, at a point near k = (0.09, −0.05, 0.48), is weak: its Kane energy 2|p|²/m is 0.50 eV, as a mean over polarisations. The first transition at that point whose mean Kane energy is 1 eV or more lies 0.77 eV higher.", "Some polarisation reaches 1 per μm at 1.98 eV, and at 2.30 eV all of them do, a spread of 0.32 eV. The first polarisation lies nearly perpendicular to the ab plane and the last at 6° from b, 86° apart.", "Up to 9 eV, the mean ε₂, smoothed by 0.1 eV, has a peak of 15 at 3.4 eV.", "Light of 589 nm lies above the direct gap, so the index there is the real part of a complex one, which we haven't tested and which can change fast with the wavelength. The mean index rises by 0.7562 from 656 to 486 nm, for an Abbe number of 3.5, which doesn't count, since the crystal absorbs at or near those wavelengths.", "Sunlight (AM1.5G) offers 16.4 mA/cm² above the band gap of 1.92 eV, of which a film 500 nm thick on a mirror, with no reflection at its front, absorbs 12.8. With only the radiative loss of a perfect absorber with that gap, a film's efficiency would be 19.1%.", "Spin–orbit coupling, which is left out, narrows the least direct gap by 0.39 eV, and may move the onsets by as much. The absorption at 589 nm could then be much stronger. A solar cell's efficiency could be far from this one.", "The remaining notes are on the crystal's structure and ground state.", "The ground state's band edges weren't searched for again with spin–orbit coupling, so its gap with that may be too wide."]}, "run_times": {"this_property": ["HSE06 single point with band energies (24 atoms, 24 k-points, bands at 7 k-points): 47 s on 32 vCPUs (AMD EPYC).", "r²SCAN single point with independent-particle optics (24 atoms, 36 k-points, 242 bands, k·p interpolation between the k-points): 62 s on 16 vCPUs (AMD EPYC).", "r²SCAN single point with independent-particle optics (24 atoms, 36 k-points, 1 k-point for the optics, 35 empty bands): 25 s on 16 vCPUs (AMD EPYC).", "Together these used 48 vCPU-minutes."]}}